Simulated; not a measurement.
{"formula": "Ca2GeSiN4", "space_group": "I-4", "property": "point defect", "of": {"defect": "C on N's site"}, "method": {"name": "DD-RSH-CAM supercell at one k-point, with the atoms held where r²SCAN left them after a search in PBEsol, and corrected for its size", "program": "VASP 6.6.1, with our DFT code for the band gap and the permittivities, and pydefect 0.10.1 for the correction", "known_error": "Four deep acceptors' levels were 0.4 to 1.2 eV deeper than measured."}, "notes": ["Charges from +3 to −1 were calculated, in a supercell of 64 atoms whose images lie 10.3 Å apart. There, at one mean-value k-point, away from Γ, VASP relaxed 16 defect structures with PBEsol, and then, with r²SCAN, the best at each charge that the defect held. A relaxation stops, often at its first step in the second functional, once it is predicted to gain under 4 meV more in the first or 8 meV in the second, and that gain is counted. One that runs out of steps may have up to 50 meV left. The size correction (after Kumagai and Oba) uses a static permittivity of 11 to 21 by axis.", "Only the nearest neighbours are listed, so longer bonds may be left out.", "The remaining notes are on the crystal's structure and ground state.", "The gap in r²SCAN is typically 20 to 30% too narrow, by our tests."], "caution": "Some of these results are doubtful; see the notes after them.", "values": {"host_band_gap_eV": 5.55, "stable_charges": null, "transition_levels": [{"charges": "+3/+2", "above_valence_band_eV": 1.47, "below_conduction_band_eV": 4.08}, {"charges": "+2/0", "above_valence_band_eV": null, "below_conduction_band_eV": null}, {"charges": "0/-1", "above_valence_band_eV": 2.32, "below_conduction_band_eV": 3.24}]}, "structure": {"cell": {"a": 5.327, "c": 7.068}, "sites": [["Ca", "2a", 0, 0, 0], ["Ca", "2c", 0, 0.5, 0.25], ["Ge", "2b", 0, 0, 0.5], ["Si", "2d", 0, 0.5, 0.75], ["N", "8g", 0.1591, 0.2599, 0.6295]], "relaxed_in": "r²SCAN", "starting_structure": "a calculated one from the Open Quantum Materials Database"}, "ground_state": {"method": "r²SCAN", "program": "our DFT code", "energy_above_hull_meV_per_atom": 16, "magnetic_order": "none"}, "notes_on_the_results": {"notes": ["VASP then ran DD-RSH-CAM on six of the defect's structures and on the perfect cell, with the atoms held. Those are the states that were stable in r²SCAN or might become so, and the hybrid hasn't tested any other charge. The valence-band top is the perfect cell's highest level, moved by r²SCAN's step from its k-point to the true top, and the gap of 5.6 eV is DD-RSH-CAM's by our DFT code. DD-RSH-CAM's share of exact exchange falls from 100% at short range to 20% at long range, which is the inverse of the crystal's electronic permittivity, and is half way between at 0.3 Å.", "The study in r²SCAN has these doubts. The closed shell at a charge of +1 came out unstable beside a stable open one, from whose structure it wasn't started. So a lower form or spin of it may have been missed, and its energy and levels aren't settled. The hybrid ran only on its structures, so a level beside a charge of +1 isn't settled here either.", "As the Fermi level rises through the gap, the defect's charge seems to go from +3 to +2, then 0, then −1. (+3/+2) lies 1.47 eV above the valence-band top and 4.08 eV below the conduction-band bottom. (+2/0) isn't settled, and came out 1.53 eV above the valence-band top and 4.03 eV below the conduction-band bottom. It takes more than one electron at once (negative U), and there the charge +1 lies 0.44 eV higher. (0/−1) lies 2.32 eV above the valence-band top and 3.24 eV below the conduction-band bottom.", "Counting from the valence-band top, the study from r²SCAN's energies, in HSE06's gap of 5.0 eV, has (+3/+2) at 0.87 eV; (+2/0) at 0.99 eV; (0/−1) at 1.90 eV. That puts (+3/+2) 4.14 eV, (+2/0) 4.02 eV and (0/−1) 3.11 eV below HSE06's conduction-band bottom. Not all of that study's levels are settled.", "At a charge of −1, it has 1 Si at 1.81 Å, 1 Ge at 1.89 Å and 2 Ca at 2.43 Å, where N had 1 Si at 1.76 Å, 1 Ge at 1.86 Å and 2 Ca at 2.40 to 2.44 Å. At a charge of 0, with one unpaired electron and 62% of the atoms' spin on one C, it has 1 Si at 1.85 Å, 1 Ge at 1.92 Å and 3 Ca at 2.51 to 2.74 Å, where N had 1 Si at 1.76 Å, 1 Ge at 1.86 Å and 2 Ca at 2.40 to 2.44 Å, and lies 0.3 Å off the site. At a charge of +2, with one unpaired electron and 75% of the atoms' spin on one C and one N, it has 1 N at 1.47 Å, 1 Si at 1.82 Å and 1 Ge at 1.94 Å, where N had 1 Si at 1.76 Å, 1 Ge at 1.86 Å and 2 Ca at 2.40 to 2.44 Å (of which 2 Ca are now 2.69 to 2.97 Å away), and lies 0.7 Å off the site, and one N atom has moved 0.7 Å towards the defect's site. At a charge of +3, it has 1 N at 1.34 Å, 1 Si at 1.83 Å and 1 Ge at 1.97 Å, where N had 1 Si at 1.76 Å, 1 Ge at 1.86 Å and 2 Ca at 2.40 to 2.44 Å (of which 2 Ca are now 2.83 to 3.03 Å away), and lies 0.6 Å off the site, and one N atom has moved 0.9 Å towards the defect's site.", "At a charge of +3, DD-RSH-CAM leaves a force of 1.1 eV/Å, net of any in the perfect cell, on an atom, so that state might gain up to some tenths of an eV by relaxing.", "The remaining notes are on the crystal's structure and ground state.", "The crystal lies 16 meV per atom above another structure of this formula, one from our own calculations in space group Pc."]}, "run_times": {"this_property": ["Our DFT code, r²SCAN DFPT permittivity and Born charges with their ground state (8 atoms, 108 k-points, further k-points of its own for the field's response): 11 s on 4 vCPUs (AMD EPYC).", "Our DFT code, RPA@r²SCAN dielectric matrix at one q-point with its ground state (8 atoms, 4 k-points, 900 empty bands, 150 eV screening cutoff): 16 s on 16 vCPUs (AMD EPYC).", "Our DFT code, DD-RSH-CAM single point (8 atoms, 4×4×4 k-mesh): 15 s on 16 vCPUs (AMD EPYC).", "Our DFT code, DD-RSH-CAM's screened stand-in single point with band energies (8 atoms, 4×4×4 k-mesh, bands at 2 k-points): 26 s on 16 vCPUs (AMD EPYC).", "Our DFT code, r²SCAN single point (8 atoms, 108 k-points): 5 s on 4 vCPUs (AMD EPYC).", "Our DFT code, HSE06 single point with band energies (8 atoms, 4×4×4 k-mesh, bands at 2 k-points): 15 s on 16 vCPUs (AMD EPYC).", "Our DFT code, r²SCAN single point with band energies (8 atoms, 6×6×6 k-mesh, bands at 4 k-points): 7 s on 4 vCPUs (AMD EPYC).", "Our DFT code, r²SCAN DFPT Γ-point phonons, permittivity and Born charges with their ground state (8 atoms, 108 k-points, further k-points of its own for the field's response): 13 s on 16 vCPUs (AMD EPYC).", "pydefect, finite-size charge corrections, 32 runs: 2 to 3 s each on 4 vCPUs, summing to 71 s.", "Its runs, timed or not, include those on the perfect crystal, and the semilocal search for the defect's structures."]}}